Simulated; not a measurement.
{"fragment": "CH3CH2I", "formula": "C2H5I", "covered_by": "(Cp)*, 4 in the cell, or 2.3 a nm²", "abbreviations": {"Cp": "cyclopentadienyl, C5H5"}, "face": "Mo(110)", "about": "Part of a network of reactions for the thermal atomic layer deposition of Mo on itself. The slab was cut from the crystal at rev-vdW-DF2's lattice (a = 3.149 Å), and is 6.7 Å thick, with its lowest 50% of atoms held. In rev-vdW-DF2's tests of this slab with Cl, CO and an adatom, a finer k-mesh than the energies' moved an energy of adsorption by up to 0.03 eV (1.5%), a wider cell (where the site was the same) by 0.02 eV (0.8%), and more held layers by 0.02 eV (0.9%), where the percentages are of those energies' mean size. ", "method": "Plane-wave PAW DFT in our DFT code. rev-vdW-DF2 made the structures and vibrations, from starts that learned potentials proposed, and r²SCAN+rVV10, optB88-vdW and RPBE are single points on those structures. optB88-vdW is close kin to rev-vdW-DF2, so their agreement shows little. RPBE has no dispersion, so it binds large fragments too weakly, to the slab and to each other. A star marks what is adsorbed. Energies are electronic, with no zero-point energy unless they say so. PET-MAD ran with D3 dispersion. The slab is Mo100, with its lowest 50 atoms held, in a cell of 1.75 nm² by 25 Å, with a dipole correction. Its k-mesh is 2×2 shifted for structures and 3×3 for energies, which are extrapolated from a Gaussian smearing of 0.2 eV. Each energy had a search for lower electronic states. rev-vdW-DF2's also tested for a magnet, and the other methods have spin only where it found one. In a bond or a structure the slab's atoms are marked (s) and the layer's (l), and z is from the slab's highest atom under the layer alone. Atoms count as bonded within 1.22 times the sum of their covalent radii plus 0.1 Å, and hollows of different stacking aren't told apart. Wavenumbers are with the slab held still, so by the reduced mass the stretch of a bond to one of its atoms is too low, by up to about half where that atom is much the lighter. The layer is held still too, so the stretch of a heavy atom's bond to one of its light atoms can be several times too low. The layer's copies are spectators, and whatever the equation names is added to them. Every structure has that same count, which stay whole on the slab but are arranged anew, and its energy is taken against the layer alone, as its own search arranged it, which needn't be the lowest way. What is added can squeeze the spectators into the rest of a small cell, which can cost more than on a wide face at this coverage. Only a metal atom that is added, bare or in a complex, may bond to spectators, and not if one of its ligands is their like. Any other bond to one counts as another species, and so as another step. Whether such a layer would form, or last at a process's temperature, isn't tested here.", "the_layer_alone_in_rev-vdW-DF2": {"copies_by_their_bonds": {"C to 1 Mo; C to 2 Mo (×4)": 4}}, "known_errors": ["Against 9 binding energies of H, O and small molecules on Ru, Rh and Ir, derived from measurements, the mean absolute error was 0.33 eV (29% of the mean size) in rev-vdW-DF2, 0.49 (43%) in r²SCAN+rVV10, 0.33 (29%) in optB88-vdW and 0.29 (25%) in RPBE. In rev-vdW-DF2, all of them were too strong. RPBE's error is mostly that of NH₃ and two alkanes, which it binds too weakly or not at all. In rev-vdW-DF2, 7 differences between them of over 0.2 eV (0.61 on average) were 25% off, and 100% had the right sign. So rev-vdW-DF2 missed our pass mark (0.2 eV and 25%, with differences under 50% off and 85% right in sign). Trends between faces are barely tested. No measured case had a halogen, a precursor or a large ligand, or was on Mo or a compound.", "That check is of clean faces. Among spectators only two values were checked, water's binding among O on Ru and CO's barrier to burning among O on Rh (with 0.44 of a layer, against the measured 0.5), and the mean absolute error was 0.18 eV (20% of the mean size) in rev-vdW-DF2, 0.33 (37%) in r²SCAN+rVV10, 0.18 (21%) in optB88-vdW and 0.27 (30%) in RPBE. These are too few for a pass.", "A lower arrangement may exist. A fragment that is no step's reactant has seldom had such a start.", "Of 161 random states and tops on covered faces, a search twice as long from another seed found one lower by over 0.1 eV for 29 (18%), by 1.12 eV at most, and only a higher one for 25. It found one for 1 of the 2 that had none.", "In 14 random cases with no spin in the narrower cells, VASP's r²SCAN+rVV10 gave the saddles' heights over their two ends within 0.008 eV of this program's on average (1.0% of their mean size), and 0.04 eV at worst."], "search": "The learned potential PET-MAD relaxed 73 starts, and then 32 changes to the lowest. Another learned potential relaxed the lowest again. DFT relaxed 4 of the proposed structures.", "reaction": "CH3CH2I(g) → CH3CH2I*", "its_energy_eV": {"covered": {"rev-vdW-DF2": -1.31, "r²SCAN+rVV10": -1.43, "optB88-vdW": -1.36, "RPBE": -0.21, "range": "1.22 eV, 113% of their mean size (0.12 eV without RPBE)", "signs": "agree"}, "clean": {"rev-vdW-DF2": -1.41, "r²SCAN+rVV10": -1.55, "optB88-vdW": -1.41, "RPBE": -0.56}}, "rise_from_the_clean_face_eV": {"rev-vdW-DF2": 0.09, "r²SCAN+rVV10": 0.12, "optB88-vdW": 0.05, "RPBE": 0.34, "range": "0.29 eV, 193% of their mean size (0.07 eV without RPBE)", "signs": "agree"}, "in_rev-vdW-DF2": {"bonded": "I to 3 Mo", "bonded_on_the_clean_face": "I to 2 Mo", "bonds_to_the_slab_Å": {"I8–Mo(s)": [2.83, 2.83, 3.26]}, "own_bonds_Å": {"C1–H2": 1.1, "C1–H3": 1.1, "C1–H4": 1.1, "C1–C5": 1.5, "C5–H6": 1.1, "C5–H7": 1.1, "C5–I8": 2.38}, "bader_charge_e": -0.24, "bader_charges_e": {"C1": 0.04, "H2": -0.0, "H3": 0.01, "H4": -0.0, "C5": -0.14, "H6": 0.02, "H7": 0.01, "I8": -0.15}, "work_function_eV": {"the_layer_alone": 3.47, "with_it": 3.4}, "wavenumbers_cm-1": "40 56 65 71 102 114 182 199 309 667 854 891 1010 1068 1187 1357 1409 1433 1436 2912 2959 2970 2997 3048", "to_the_nearest_spectators_Å": ["H7–H(l) 2.45", "I8–H(l) 3.17", "I8–H(l) 3.45"], "structure_Å": "C1 0.00 0.00 5.00; H2 -0.50 0.96 4.79; H3 0.85 0.23 5.67; H4 -0.70 -0.63 5.57; C5 0.47 -0.68 3.75; H6 0.90 -1.68 3.89; H7 1.09 -0.07 3.08; I8 -1.37 -1.13 2.31; Mo(s) -0.37 -2.29 -0.06; Mo(s) -1.33 0.32 -0.12; Mo(s) -3.18 -2.23 -0.16; H(l) 3.04 -1.42 2.44; H(l) -3.58 1.14 2.50; H(l) -1.50 -4.55 2.67"}, "notes": ["Some of the clean face's values are from a cell of another width."], "run_times": ["a search for a fragment's layers with the learned potential PET-MAD (190 atoms): 2,971 s on 16 vCPUs (AMD EPYC).", "anneals by molecular dynamics, and relaxations with a learned potential, and not DFT (140 atoms): 164 s on one shared H100.", "relaxations with a learned potential, and not DFT, 2 runs (140 to 148 atoms): 1 to 3 s each on one shared H100.", "rev-vdW-DF2 relaxation of a slab in our DFT code, 8 runs (140 to 148 atoms): 162 to 2,006 s each on 16 vCPUs (AMD EPYC, Intel Xeon).", "rev-vdW-DF2 single point on a slab in our DFT code, with a search for lower electronic states, 3 runs (140 to 148 atoms): 88 to 1,384 s each on 16 vCPUs (AMD EPYC, Intel Xeon).", "a search for a fragment's poses with the learned potential PET-MAD (108 atoms): 541 s on 16 vCPUs (AMD EPYC).", "a search for a fragment's poses among spectators with the learned potential PET-MAD (148 atoms): 387 s on 16 vCPUs (AMD EPYC).", "r²SCAN+rVV10 single point on a slab in our DFT code, with a search for lower electronic states, 2 runs (140 to 148 atoms): 303 to 330 s each on 16 vCPUs (AMD EPYC).", "optB88-vdW single point on a slab in our DFT code, with a search for lower electronic states, 2 runs (140 to 148 atoms): 108 to 222 s each on 16 vCPUs (AMD EPYC, Intel Xeon).", "RPBE single point on a slab in our DFT code, with a search for lower electronic states, 2 runs (140 to 148 atoms): 78 to 116 s each on 16 vCPUs (AMD EPYC).", "rev-vdW-DF2 force constants of an adsorbate by finite differences in our DFT code, 2 runs (148 atoms): 963 to 1,008 s each on 16 vCPUs (AMD EPYC)."]}